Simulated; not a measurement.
{"formula": "GeSi", "space_group": "P-3m1", "property": "relaxed structure and formation energy", "method": {"name": "r²SCAN", "program": "dft", "known_error": "On alloys and other crystals with few anions or none in our tests, it missed measured formation enthalpies by 0.05 eV per atom and volumes by 1.5% on average. Its competing phases and elements may have used one too. Put on one zero, their energies agreed within 0.13 meV per atom in nine of ten, but about one magnetic run in fifty ended in another state."}, "notes": ["A learned potential took the relaxation's first steps, and DFT finished it. No distortion of lower symmetry was looked for, except any that an order of spins or orbitals brings, so the crystal may be unstable against one.", "The hull is built from a list of measured and predicted phases of these elements, in the same method. Most of those were relaxed by a learned potential and then loosely by DFT, which in a few left the potential's cell as it was.", "The formation energy is relative to diamond Ge and diamond Si."], "caution": "Some of these results are doubtful; see the notes after them.", "structure": {"cell": {"a": 3.908, "c": 6.463}, "sites": [["Ge", "2d", "1/3", "2/3", 0.0677], ["Si", "2d", "1/3", "2/3", 0.4413]], "relaxed_in": "r²SCAN", "before_relaxation": {"source": "a calculated one from the Alexandria database", "space_group": "P-3m1", "cell": {"a": 3.943, "c": 6.51}, "sites": [["Ge", "2d", "1/3", "2/3", 0.0682], ["Si", "2d", "1/3", "2/3", 0.4422]]}}, "values": {"formation_energy_eV_per_atom": 0.027, "energy_above_hull_meV_per_atom": 27, "cohesive_energy_eV_per_atom": 4.25, "band_gap_eV": 0.4, "gap_is_direct": false, "least_direct_gap_eV": 0.42, "density_g_per_cm3": 3.91, "volume_Å3_per_atom": 21.37, "magnetic_order": "none", "dimensions_of_bonding": 3, "is_polar": false, "nearest_neighbours_Å": {"Si–Si": 2.38, "Ge–Si": 2.41}, "neighbours": {"Ge": "1 Si at 2.41 Å and 3 Ge at 2.42 Å", "Si": "3 Si at 2.38 Å and 1 Ge at 2.41 Å"}, "lowest_mixture_of_other_formulas": [{"formula": "Ge", "share_of_atoms": 0.5}, {"formula": "Si", "share_of_atoms": 0.5}], "energy_above_that_mixture_meV_per_atom": 27}, "measured": ["Measured on Si0.5Ge0.5 (alloy, amorphous): optical gap 1.43 eV (film, hydrogenated a-Si,Ge:H, about 50 at.% Ge, magnetron sputtered, Tauc plot).", "Measured on Si0.5Ge0.5 (alloy, amorphous): optical gap 1.45 eV (film, hydrogenated a-Si,Ge:H, about 50 at.% Ge, glow discharge, Tauc plot)."], "notes_on_the_results": {"notes": ["With a gap as narrow as this crystal's, r²SCAN can put the wrong valley lowest, as it does in Ge.", "Another structure of this formula, one from the Materials Project in space group P2_1, lies 19 meV per atom below the crystal. That structure has a formation energy of 0.008 eV per atom and 21.4 Å³ per atom, and is listed with 32 atoms in its primitive cell. On its own mesh of k-points, that structure's gap is 0.7 eV in r²SCAN (a full calculation, which looks between those k-points, may find it up to 1 eV narrower, or closed).", "No moments survive from a start with parallel spins.", "The band gap is indirect, from Γ to a point near k = (0.37, 0, 0.33). The least direct gap lies at Γ. Here k is in the reciprocal axes of the conventional cell.", "In r²SCAN, a gap as narrow as this crystal's is often half the real one, or less."]}, "run_times": {"relaxation_and_ground_state": ["The learned potential PET-MAD, first guess at the structure, which DFT may not use (4 atoms): 13 s on 4 vCPUs (AMD EPYC).", "r²SCAN single point, 2 runs (4 atoms): 4 s (450 k-points) and 5 s (144 k-points, spin-polarised) on 4 vCPUs (AMD EPYC).", "r²SCAN relaxation (4 atoms, 243 k-points, 5 steps): 6 s on 4 vCPUs (AMD EPYC).", "r²SCAN single point with band energies, 2 runs (4 atoms, 288 k-points): 5 s (bands at 15 k-points) and 8 s (bands at 190 k-points) on 4 vCPUs (AMD EPYC).", "Together these used 2.7 vCPU-minutes."]}}